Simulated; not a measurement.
{"series": "interstitial H in a stack of Si₃N₄ on Si(111), by its depth at interface 1, Si(111) under Si₃N₄", "what_changes": "its depth, and with it the local bonds and strain, and the potential of any built-in field, which in a glass is an accident of this small cell", "about": "These values are gathered from the members' own records, and the series may have further members that aren't given here. A pair of members is compared in the methods that have both. The methods disagree on it if two put it in opposite orders, each by more than any stated margin, and it's otherwise too close to tell if one is within that margin. Signs are counted likewise. A percentage is null where the mean size is within the margin. Agreement between methods doesn't show that they're right.", "quantities": [{"quantity": "the formation energy of charge −1, in eV, with atoms exchanged with their elements and the Fermi level at the valence edge of Si", "methods_and_checks": ["Plane-wave PAW DFT, with waves that fade out about a cutoff of 510 eV and end at 561, the one k-point (¼, ¼, ¼) and 0.01 eV of Gaussian smearing. The meta-GGA r²SCAN and the screened hybrid HSE06 each relaxed all the atoms, at a fixed lattice. Each cell is a periodic stack of 200 to 350 atoms or so, and a charge's images are corrected for in a model of layered dielectrics. Each charge has the lowest form that a search found near that site with the charge kept at the defect. Where a level lies outside the stack's gap, one of its charges is only metastable, and may lie several eV over a form that gives its carrier to the bands. A layer's band edges are calculated apart, in the same functional on a k-mesh, and lined up by the potential at its inner atoms. They are the bulk material's, and lack a thin layer's confinement, though a monolayer's are those of the lone sheet. A crystal's have r²SCAN's shift from spin–orbit coupling, which nothing else has, and a glass's lie in the tails of its bands. Against 10 measured levels of dangling bonds at Si and SiC under SiO₂, HSE06 was 0.58 eV off on average (28% of the gap). That failed our check, as it did no better between like cases than predicting no change. On Si its +1/0 levels were on average 0.31 eV too low (28%), and its 0/−1 levels 0.13 eV too high (12%). On SiC those of a C adatom over a second-layer C, which may not be the measured centre, were 2.01 eV too high (62%). Against 46 measured levels of main-group defects in bulk crystals, placed in the middle of such stacks' channels, HSE06 gave a value for 43, and was 0.13 eV off on average (7% of the gap). That missed our marks, but beat predicting no change between like cases. Against 24 measured levels of transition metals placed likewise, HSE06 was 0.18 eV off on average (13% of the gap). That passed our check. Against 9 measured levels in insulators, which are less surely assigned, HSE06 gave a value for 7, and was 0.54 eV off on average (8% of the insulator's calculated gap), mostly too low. That missed our marks, but beat predicting no change between like cases. Against 36 measured valence offsets at insulators, HSE06 was 0.73 eV off on average (36% of their size), mostly too low. That missed our marks, but beat predicting no change between like cases. HSE06's isotropic hyperfine couplings were a median of 22% from 9 measured ones. That missed our marks, but beat predicting no change between like cases."], "members": [{"member": "6.0 Å into the Si from interface 1, Si(111) under Si₃N₄ (started beside Si65)", "HSE06": 2.39, "HISS": 2.77, "r²SCAN": 2.14}, {"member": "2.9 Å into the Si from interface 1, Si(111) under Si₃N₄ (started beside Si86)", "HSE06": 2.26, "HISS": 2.6, "r²SCAN": 1.99}, {"member": "0.2 Å into the Si from interface 1, Si(111) under Si₃N₄ (started beside N231)", "HSE06": 2.3, "HISS": 2.59, "r²SCAN": 1.98}, {"member": "0.5 Å into the amorphous Si₃N₄ from interface 1, Si(111) under Si₃N₄ (started beside Si111)", "note": "In HSE06's charge 0 the defect's rebonding has left Si104 short of a bond, about 5 Å away and 1.8 Å into the Si from interface 1, Si(111) under Si₃N₄. In charge 0 an unpaired electron is centred there. A carrier on such an atom counts as staying at the defect, but the place given and the model of the images don't follow it there. ", "HSE06": 1.82, "HISS": 2.09, "r²SCAN": 1.47}, {"member": "1.2 Å into the amorphous Si₃N₄ from interface 1, Si(111) under Si₃N₄ (started beside N235)", "note": "In HSE06's charge 0 and −1 the H is no atom or hydride, but still a proton on an anion, and each electron beyond charge +1 lies on the stack's own atoms beside it.", "HISS": 1.93, "r²SCAN": 1.39}, {"member": "1.3 Å into the amorphous Si₃N₄ from interface 1, Si(111) under Si₃N₄ (started beside N227)", "note": "In HSE06's charge 0 the defect's rebonding has left Si88 short of a bond, about 4 Å away and 3.8 Å into the Si from interface 1, Si(111) under Si₃N₄. A carrier on such an atom counts as staying at the defect, but the place given and the model of the images don't follow it there. ", "HSE06": 1.85, "HISS": 2.1, "r²SCAN": 1.37}, {"member": "3.5 Å into the amorphous Si₃N₄ from interface 1, Si(111) under Si₃N₄ (started beside N242)", "HSE06": 2.15, "HISS": 2.3, "r²SCAN": 1.81}]}, {"quantity": "the level +1/−1, in eV over the valence edge of Si", "methods_and_checks": ["Plane-wave PAW DFT, with waves that fade out about a cutoff of 510 eV and end at 561, the one k-point (¼, ¼, ¼) and 0.01 eV of Gaussian smearing. The meta-GGA r²SCAN and the screened hybrid HSE06 each relaxed all the atoms, at a fixed lattice. Each cell is a periodic stack of 200 to 350 atoms or so, and a charge's images are corrected for in a model of layered dielectrics. Each charge has the lowest form that a search found near that site with the charge kept at the defect. Where a level lies outside the stack's gap, one of its charges is only metastable, and may lie several eV over a form that gives its carrier to the bands. A layer's band edges are calculated apart, in the same functional on a k-mesh, and lined up by the potential at its inner atoms. They are the bulk material's, and lack a thin layer's confinement, though a monolayer's are those of the lone sheet. A crystal's have r²SCAN's shift from spin–orbit coupling, which nothing else has, and a glass's lie in the tails of its bands. Against 10 measured levels of dangling bonds at Si and SiC under SiO₂, HSE06 was 0.58 eV off on average (28% of the gap). That failed our check, as it did no better between like cases than predicting no change. On Si its +1/0 levels were on average 0.31 eV too low (28%), and its 0/−1 levels 0.13 eV too high (12%). On SiC those of a C adatom over a second-layer C, which may not be the measured centre, were 2.01 eV too high (62%). Against 46 measured levels of main-group defects in bulk crystals, placed in the middle of such stacks' channels, HSE06 gave a value for 43, and was 0.13 eV off on average (7% of the gap). That missed our marks, but beat predicting no change between like cases. Against 24 measured levels of transition metals placed likewise, HSE06 was 0.18 eV off on average (13% of the gap). That passed our check. Against 9 measured levels in insulators, which are less surely assigned, HSE06 gave a value for 7, and was 0.54 eV off on average (8% of the insulator's calculated gap), mostly too low. That missed our marks, but beat predicting no change between like cases. Against 36 measured valence offsets at insulators, HSE06 was 0.73 eV off on average (36% of their size), mostly too low. That missed our marks, but beat predicting no change between like cases. HSE06's isotropic hyperfine couplings were a median of 22% from 9 measured ones. That missed our marks, but beat predicting no change between like cases."], "members": [{"member": "in charge +1, 5.8 Å into the Si from interface 1, Si(111) under Si₃N₄; in charge −1, 6.0 Å into the Si from interface 1, Si(111) under Si₃N₄ (started beside Si65)", "HSE06": 0.84, "HISS": 1.12, "TASK": 0.64, "r²SCAN": 0.6}, {"member": "in charge +1, 2.5 Å into the Si from interface 1, Si(111) under Si₃N₄; in charge −1, 2.9 Å into the Si from interface 1, Si(111) under Si₃N₄ (started beside Si86)", "HSE06": 1.29, "HISS": 1.59, "TASK": 1.08, "r²SCAN": 1.0}, {"member": "in charge +1, 1.0 Å into the amorphous Si₃N₄ from interface 1, Si(111) under Si₃N₄; in charge −1, 0.5 Å into the amorphous Si₃N₄ from interface 1, Si(111) under Si₃N₄ (started beside Si111)", "note": "In HSE06's charge 0 the defect's rebonding has left Si104 short of a bond, about 5 Å away and 1.8 Å into the Si from interface 1, Si(111) under Si₃N₄. In charge 0 an unpaired electron is centred there. A carrier on such an atom counts as staying at the defect, but the place given and the model of the images don't follow it there. ", "HSE06": 1.12, "HISS": 1.35, "TASK": 0.75, "r²SCAN": 0.78}, {"member": "in charge +1, 2.2 Å into the amorphous Si₃N₄ from interface 1, Si(111) under Si₃N₄; in charge −1, 0.2 Å into the Si from interface 1, Si(111) under Si₃N₄ (started beside N231)"}, {"member": "in charge +1, 1.9 Å into the amorphous Si₃N₄ from interface 1, Si(111) under Si₃N₄; in charge −1, 1.2 Å into the amorphous Si₃N₄ from interface 1, Si(111) under Si₃N₄ (started beside N235)", "note": "In HSE06's charge 0 and −1 the H is no atom or hydride, but still a proton on an anion, and each electron beyond charge +1 lies on the stack's own atoms beside it.", "HSE06": 1.45, "HISS": 1.71, "TASK": 1.0, "r²SCAN": 1.05}, {"member": "in charge +1, 3.1 Å into the amorphous Si₃N₄ from interface 1, Si(111) under Si₃N₄; in charge −1, 1.3 Å into the amorphous Si₃N₄ from interface 1, Si(111) under Si₃N₄ (started beside N227)", "note": "In HSE06's charge 0 the defect's rebonding has left Si88 short of a bond, about 4 Å away and 3.8 Å into the Si from interface 1, Si(111) under Si₃N₄. A carrier on such an atom counts as staying at the defect, but the place given and the model of the images don't follow it there. ", "HSE06": 1.84, "HISS": 2.12, "TASK": 1.39, "r²SCAN": 1.41}, {"member": "in charge +1, 3.3 Å into the amorphous Si₃N₄ from interface 1, Si(111) under Si₃N₄; in charge −1, 3.5 Å into the amorphous Si₃N₄ from interface 1, Si(111) under Si₃N₄ (started beside N242)", "HSE06": 1.25, "HISS": 1.4, "TASK": 0.81, "r²SCAN": 0.9}]}, {"quantity": "the level 0/−1, in eV over the valence edge of Si", "methods_and_checks": ["Plane-wave PAW DFT, with waves that fade out about a cutoff of 510 eV and end at 561, the one k-point (¼, ¼, ¼) and 0.01 eV of Gaussian smearing. The meta-GGA r²SCAN and the screened hybrid HSE06 each relaxed all the atoms, at a fixed lattice. Each cell is a periodic stack of 200 to 350 atoms or so, and a charge's images are corrected for in a model of layered dielectrics. Each charge has the lowest form that a search found near that site with the charge kept at the defect. Where a level lies outside the stack's gap, one of its charges is only metastable, and may lie several eV over a form that gives its carrier to the bands. A layer's band edges are calculated apart, in the same functional on a k-mesh, and lined up by the potential at its inner atoms. They are the bulk material's, and lack a thin layer's confinement, though a monolayer's are those of the lone sheet. A crystal's have r²SCAN's shift from spin–orbit coupling, which nothing else has, and a glass's lie in the tails of its bands. Against 10 measured levels of dangling bonds at Si and SiC under SiO₂, HSE06 was 0.58 eV off on average (28% of the gap). That failed our check, as it did no better between like cases than predicting no change. On Si its +1/0 levels were on average 0.31 eV too low (28%), and its 0/−1 levels 0.13 eV too high (12%). On SiC those of a C adatom over a second-layer C, which may not be the measured centre, were 2.01 eV too high (62%). Against 46 measured levels of main-group defects in bulk crystals, placed in the middle of such stacks' channels, HSE06 gave a value for 43, and was 0.13 eV off on average (7% of the gap). That missed our marks, but beat predicting no change between like cases. Against 24 measured levels of transition metals placed likewise, HSE06 was 0.18 eV off on average (13% of the gap). That passed our check. Against 9 measured levels in insulators, which are less surely assigned, HSE06 gave a value for 7, and was 0.54 eV off on average (8% of the insulator's calculated gap), mostly too low. That missed our marks, but beat predicting no change between like cases. Against 36 measured valence offsets at insulators, HSE06 was 0.73 eV off on average (36% of their size), mostly too low. That missed our marks, but beat predicting no change between like cases. HSE06's isotropic hyperfine couplings were a median of 22% from 9 measured ones. That missed our marks, but beat predicting no change between like cases."], "members": [{"member": "in charge 0, 5.8 Å into the Si from interface 1, Si(111) under Si₃N₄; in charge −1, 6.0 Å into the Si from interface 1, Si(111) under Si₃N₄ (started beside Si65)", "note": "In HSE06 these two charges are never the lowest together.", "HSE06": 0.77, "HISS": 1.1, "TASK": 0.59, "r²SCAN": 0.62}, {"member": "in charge 0, 2.4 Å into the Si from interface 1, Si(111) under Si₃N₄; in charge −1, 2.9 Å into the Si from interface 1, Si(111) under Si₃N₄ (started beside Si86)", "note": "In HSE06 these two charges are never the lowest together.", "HSE06": 0.92, "HISS": 1.27, "TASK": 0.78, "r²SCAN": 0.73}, {"member": "in charge 0, 0.3 Å into the Si from interface 1, Si(111) under Si₃N₄; in charge −1, 0.2 Å into the Si from interface 1, Si(111) under Si₃N₄ (started beside N231)", "note": "In HSE06 these two charges are never the lowest together.", "HSE06": 1.32, "HISS": 1.67, "TASK": 1.19, "r²SCAN": 1.07}, {"member": "in charge 0, 0.6 Å into the amorphous Si₃N₄ from interface 1, Si(111) under Si₃N₄; in charge −1, 0.5 Å into the amorphous Si₃N₄ from interface 1, Si(111) under Si₃N₄ (started beside Si111)", "note": "In HSE06 these two charges are never the lowest together. In HSE06's charge 0 the defect's rebonding has left Si104 short of a bond, about 5 Å away and 1.8 Å into the Si from interface 1, Si(111) under Si₃N₄. In charge 0 an unpaired electron is centred there. A carrier on such an atom counts as staying at the defect, but the place given and the model of the images don't follow it there. ", "HSE06": 0.62, "HISS": 0.89, "TASK": 0.35, "r²SCAN": 0.41}, {"member": "in charge 0, 0.6 Å into the amorphous Si₃N₄ from interface 1, Si(111) under Si₃N₄; in charge −1, 1.3 Å into the amorphous Si₃N₄ from interface 1, Si(111) under Si₃N₄ (started beside N227)", "note": "In HSE06 these two charges are never the lowest together. In HSE06's charge 0 the defect's rebonding has left Si88 short of a bond, about 4 Å away and 3.8 Å into the Si from interface 1, Si(111) under Si₃N₄. A carrier on such an atom counts as staying at the defect, but the place given and the model of the images don't follow it there. ", "r²SCAN": -0.09}, {"member": "in charge 0, 0.9 Å into the amorphous Si₃N₄ from interface 1, Si(111) under Si₃N₄; in charge −1, 1.2 Å into the amorphous Si₃N₄ from interface 1, Si(111) under Si₃N₄ (started beside N235)", "note": "In HSE06 these two charges are never the lowest together. In HSE06's charge 0 and −1 the H is no atom or hydride, but still a proton on an anion, and each electron beyond charge +1 lies on the stack's own atoms beside it.", "HSE06": 1.02, "HISS": 1.25, "TASK": 0.59, "r²SCAN": 0.73}]}, {"quantity": "the formation energy of charge +1, in eV, with atoms exchanged with their elements and the Fermi level at the valence edge of Si", "methods_and_checks": ["Plane-wave PAW DFT, with waves that fade out about a cutoff of 510 eV and end at 561, the one k-point (¼, ¼, ¼) and 0.01 eV of Gaussian smearing. The meta-GGA r²SCAN and the screened hybrid HSE06 each relaxed all the atoms, at a fixed lattice. Each cell is a periodic stack of 200 to 350 atoms or so, and a charge's images are corrected for in a model of layered dielectrics. Each charge has the lowest form that a search found near that site with the charge kept at the defect. Where a level lies outside the stack's gap, one of its charges is only metastable, and may lie several eV over a form that gives its carrier to the bands. A layer's band edges are calculated apart, in the same functional on a k-mesh, and lined up by the potential at its inner atoms. They are the bulk material's, and lack a thin layer's confinement, though a monolayer's are those of the lone sheet. A crystal's have r²SCAN's shift from spin–orbit coupling, which nothing else has, and a glass's lie in the tails of its bands. Against 10 measured levels of dangling bonds at Si and SiC under SiO₂, HSE06 was 0.58 eV off on average (28% of the gap). That failed our check, as it did no better between like cases than predicting no change. On Si its +1/0 levels were on average 0.31 eV too low (28%), and its 0/−1 levels 0.13 eV too high (12%). On SiC those of a C adatom over a second-layer C, which may not be the measured centre, were 2.01 eV too high (62%). Against 46 measured levels of main-group defects in bulk crystals, placed in the middle of such stacks' channels, HSE06 gave a value for 43, and was 0.13 eV off on average (7% of the gap). That missed our marks, but beat predicting no change between like cases. Against 24 measured levels of transition metals placed likewise, HSE06 was 0.18 eV off on average (13% of the gap). That passed our check. Against 9 measured levels in insulators, which are less surely assigned, HSE06 gave a value for 7, and was 0.54 eV off on average (8% of the insulator's calculated gap), mostly too low. That missed our marks, but beat predicting no change between like cases. Against 36 measured valence offsets at insulators, HSE06 was 0.73 eV off on average (36% of their size), mostly too low. That missed our marks, but beat predicting no change between like cases. HSE06's isotropic hyperfine couplings were a median of 22% from 9 measured ones. That missed our marks, but beat predicting no change between like cases."], "members": [{"member": "5.8 Å into the Si from interface 1, Si(111) under Si₃N₄ (started beside Si65)", "HSE06": 0.72, "HISS": 0.52, "r²SCAN": 0.93}, {"member": "2.5 Å into the Si from interface 1, Si(111) under Si₃N₄ (started beside Si86)", "HISS": -0.58, "r²SCAN": -0.01}, {"member": "1.0 Å into the amorphous Si₃N₄ from interface 1, Si(111) under Si₃N₄ (started beside Si111)", "note": "In HSE06's charge 0 the defect's rebonding has left Si104 short of a bond, about 5 Å away and 1.8 Å into the Si from interface 1, Si(111) under Si₃N₄. In charge 0 an unpaired electron is centred there. A carrier on such an atom counts as staying at the defect, but the place given and the model of the images don't follow it there. ", "HISS": -0.62, "r²SCAN": -0.08}, {"member": "1.9 Å into the amorphous Si₃N₄ from interface 1, Si(111) under Si₃N₄ (started beside N235)", "note": "In HSE06's charge 0 and −1 the H is no atom or hydride, but still a proton on an anion, and each electron beyond charge +1 lies on the stack's own atoms beside it.", "HSE06": -1.19, "HISS": -1.48, "r²SCAN": -0.71}, {"member": "2.2 Å into the amorphous Si₃N₄ from interface 1, Si(111) under Si₃N₄ (started beside N231)"}, {"member": "3.1 Å into the amorphous Si₃N₄ from interface 1, Si(111) under Si₃N₄ (started beside N227)", "note": "In HSE06's charge 0 the defect's rebonding has left Si88 short of a bond, about 4 Å away and 3.8 Å into the Si from interface 1, Si(111) under Si₃N₄. A carrier on such an atom counts as staying at the defect, but the place given and the model of the images don't follow it there. ", "HSE06": -1.84, "HISS": -2.14}, {"member": "3.3 Å into the amorphous Si₃N₄ from interface 1, Si(111) under Si₃N₄ (started beside N242)", "HISS": -0.5, "r²SCAN": 0.0}]}, {"quantity": "the level +1/0, in eV over the valence edge of Si", "methods_and_checks": ["Plane-wave PAW DFT, with waves that fade out about a cutoff of 510 eV and end at 561, the one k-point (¼, ¼, ¼) and 0.01 eV of Gaussian smearing. The meta-GGA r²SCAN and the screened hybrid HSE06 each relaxed all the atoms, at a fixed lattice. Each cell is a periodic stack of 200 to 350 atoms or so, and a charge's images are corrected for in a model of layered dielectrics. Each charge has the lowest form that a search found near that site with the charge kept at the defect. Where a level lies outside the stack's gap, one of its charges is only metastable, and may lie several eV over a form that gives its carrier to the bands. A layer's band edges are calculated apart, in the same functional on a k-mesh, and lined up by the potential at its inner atoms. They are the bulk material's, and lack a thin layer's confinement, though a monolayer's are those of the lone sheet. A crystal's have r²SCAN's shift from spin–orbit coupling, which nothing else has, and a glass's lie in the tails of its bands. Against 10 measured levels of dangling bonds at Si and SiC under SiO₂, HSE06 was 0.58 eV off on average (28% of the gap). That failed our check, as it did no better between like cases than predicting no change. On Si its +1/0 levels were on average 0.31 eV too low (28%), and its 0/−1 levels 0.13 eV too high (12%). On SiC those of a C adatom over a second-layer C, which may not be the measured centre, were 2.01 eV too high (62%). Against 46 measured levels of main-group defects in bulk crystals, placed in the middle of such stacks' channels, HSE06 gave a value for 43, and was 0.13 eV off on average (7% of the gap). That missed our marks, but beat predicting no change between like cases. Against 24 measured levels of transition metals placed likewise, HSE06 was 0.18 eV off on average (13% of the gap). That passed our check. Against 9 measured levels in insulators, which are less surely assigned, HSE06 gave a value for 7, and was 0.54 eV off on average (8% of the insulator's calculated gap), mostly too low. That missed our marks, but beat predicting no change between like cases. Against 36 measured valence offsets at insulators, HSE06 was 0.73 eV off on average (36% of their size), mostly too low. That missed our marks, but beat predicting no change between like cases. HSE06's isotropic hyperfine couplings were a median of 22% from 9 measured ones. That missed our marks, but beat predicting no change between like cases."], "members": [{"member": "in charge +1, 5.8 Å into the Si from interface 1, Si(111) under Si₃N₄; in charge 0, 5.8 Å into the Si from interface 1, Si(111) under Si₃N₄ (started beside Si65)", "note": "In HSE06 these two charges are never the lowest together.", "HSE06": 0.91, "TASK": 0.69, "r²SCAN": 0.59}, {"member": "in charge +1, 2.5 Å into the Si from interface 1, Si(111) under Si₃N₄; in charge 0, 2.4 Å into the Si from interface 1, Si(111) under Si₃N₄ (started beside Si86)", "note": "In HSE06 these two charges are never the lowest together.", "HSE06": 1.67, "HISS": 1.91, "TASK": 1.38, "r²SCAN": 1.27}, {"member": "in charge +1, 1.0 Å into the amorphous Si₃N₄ from interface 1, Si(111) under Si₃N₄; in charge 0, 0.6 Å into the amorphous Si₃N₄ from interface 1, Si(111) under Si₃N₄ (started beside Si111)", "note": "In HSE06 these two charges are never the lowest together. In HSE06's charge 0 the defect's rebonding has left Si104 short of a bond, about 5 Å away and 1.8 Å into the Si from interface 1, Si(111) under Si₃N₄. In charge 0 an unpaired electron is centred there. A carrier on such an atom counts as staying at the defect, but the place given and the model of the images don't follow it there. ", "HSE06": 1.62, "HISS": 1.82}, {"member": "in charge +1, 2.2 Å into the amorphous Si₃N₄ from interface 1, Si(111) under Si₃N₄; in charge 0, 0.3 Å into the Si from interface 1, Si(111) under Si₃N₄ (started beside N231)", "note": "In HSE06 these two charges are never the lowest together."}, {"member": "in charge +1, 1.9 Å into the amorphous Si₃N₄ from interface 1, Si(111) under Si₃N₄; in charge 0, 0.9 Å into the amorphous Si₃N₄ from interface 1, Si(111) under Si₃N₄ (started beside N235)", "note": "In HSE06 these two charges are never the lowest together. In HSE06's charge 0 and −1 the H is no atom or hydride, but still a proton on an anion, and each electron beyond charge +1 lies on the stack's own atoms beside it.", "HSE06": 1.89, "HISS": 2.16, "TASK": 1.42, "r²SCAN": 1.37}, {"member": "in charge +1, 3.1 Å into the amorphous Si₃N₄ from interface 1, Si(111) under Si₃N₄; in charge 0, 0.6 Å into the amorphous Si₃N₄ from interface 1, Si(111) under Si₃N₄ (started beside N227)", "note": "In HSE06 these two charges are never the lowest together. In HSE06's charge 0 the defect's rebonding has left Si88 short of a bond, about 4 Å away and 3.8 Å into the Si from interface 1, Si(111) under Si₃N₄. A carrier on such an atom counts as staying at the defect, but the place given and the model of the images don't follow it there. "}]}, {"quantity": "the formation energy of charge 0, in eV, with atoms exchanged with their elements", "methods_and_checks": ["Plane-wave PAW DFT, with waves that fade out about a cutoff of 510 eV and end at 561, the one k-point (¼, ¼, ¼) and 0.01 eV of Gaussian smearing. The meta-GGA r²SCAN and the screened hybrid HSE06 each relaxed all the atoms, at a fixed lattice. Each cell is a periodic stack of 200 to 350 atoms or so, and a charge's images are corrected for in a model of layered dielectrics. Each charge has the lowest form that a search found near that site with the charge kept at the defect. Where a level lies outside the stack's gap, one of its charges is only metastable, and may lie several eV over a form that gives its carrier to the bands. A layer's band edges are calculated apart, in the same functional on a k-mesh, and lined up by the potential at its inner atoms. They are the bulk material's, and lack a thin layer's confinement, though a monolayer's are those of the lone sheet. A crystal's have r²SCAN's shift from spin–orbit coupling, which nothing else has, and a glass's lie in the tails of its bands. Against 10 measured levels of dangling bonds at Si and SiC under SiO₂, HSE06 was 0.58 eV off on average (28% of the gap). That failed our check, as it did no better between like cases than predicting no change. On Si its +1/0 levels were on average 0.31 eV too low (28%), and its 0/−1 levels 0.13 eV too high (12%). On SiC those of a C adatom over a second-layer C, which may not be the measured centre, were 2.01 eV too high (62%). Against 46 measured levels of main-group defects in bulk crystals, placed in the middle of such stacks' channels, HSE06 gave a value for 43, and was 0.13 eV off on average (7% of the gap). That missed our marks, but beat predicting no change between like cases. Against 24 measured levels of transition metals placed likewise, HSE06 was 0.18 eV off on average (13% of the gap). That passed our check. Against 9 measured levels in insulators, which are less surely assigned, HSE06 gave a value for 7, and was 0.54 eV off on average (8% of the insulator's calculated gap), mostly too low. That missed our marks, but beat predicting no change between like cases. Against 36 measured valence offsets at insulators, HSE06 was 0.73 eV off on average (36% of their size), mostly too low. That missed our marks, but beat predicting no change between like cases. HSE06's isotropic hyperfine couplings were a median of 22% from 9 measured ones. That missed our marks, but beat predicting no change between like cases."], "members": [{"member": "5.8 Å into the Si from interface 1, Si(111) under Si₃N₄ (started beside Si65)", "HSE06": 1.63, "HISS": 1.67}, {"member": "2.4 Å into the Si from interface 1, Si(111) under Si₃N₄ (started beside Si86)", "HSE06": 1.34, "HISS": 1.33, "r²SCAN": 1.26}, {"member": "0.3 Å into the Si from interface 1, Si(111) under Si₃N₄ (started beside N231)", "HSE06": 0.98, "HISS": 0.93, "r²SCAN": 0.91}, {"member": "0.6 Å into the amorphous Si₃N₄ from interface 1, Si(111) under Si₃N₄ (started beside N227)", "note": "In HSE06's charge 0 the defect's rebonding has left Si88 short of a bond, about 4 Å away and 3.8 Å into the Si from interface 1, Si(111) under Si₃N₄. A carrier on such an atom counts as staying at the defect, but the place given and the model of the images don't follow it there. "}, {"member": "0.6 Å into the amorphous Si₃N₄ from interface 1, Si(111) under Si₃N₄ (started beside Si111)", "note": "In HSE06's charge 0 the defect's rebonding has left Si104 short of a bond, about 5 Å away and 1.8 Å into the Si from interface 1, Si(111) under Si₃N₄. In charge 0 an unpaired electron is centred there. A carrier on such an atom counts as staying at the defect, but the place given and the model of the images don't follow it there. ", "HSE06": 1.2, "r²SCAN": 1.06}, {"member": "0.9 Å into the amorphous Si₃N₄ from interface 1, Si(111) under Si₃N₄ (started beside N235)", "note": "In HSE06's charge 0 and −1 the H is no atom or hydride, but still a proton on an anion, and each electron beyond charge +1 lies on the stack's own atoms beside it.", "HSE06": 0.7, "HISS": 0.68, "r²SCAN": 0.66}]}]}